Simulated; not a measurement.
{"formula": "SbAtBr2", "space_group": "C2/m", "property": "spin–orbit splittings at the band edges", "method": {"name": "r²SCAN with spin–orbit coupling", "program": "dft", "known_error": "In our tests on 11 semiconductors with no atom heavier than tellurium, r²SCAN's split-off energies were typically 5% under the measured ones (in Carrier and Wei, arXiv:cond-mat/0403409), while its gaps are usually too narrow, and its spin splittings have had only one test against measurement (Sakano et al., arXiv:1205.3005)."}, "notes": ["The bands, and so the gap, were made self-consistent with spin–orbit coupling, with no atom moved.", "The crystal has an inversion, which with time reversal keeps every level twofold, so no band's spins are split.", "Coordinates of k are in the reciprocal axes of the conventional cell.", "The remaining notes are on the crystal's structure and ground state.", "Nearly all the compounds of At from which the hull is built are copies of like elements' compounds, so a missing competing phase is likelier than usual.", "Spin–orbit coupling, left out unless a result names it, is strong in At. In our r²SCAN tests it raised four astatides' formation energies by 0.2 eV per At atom, lowered KAtF₄'s by as much, and narrowed the astatides' gaps by up to 0.9 eV.", "The gap of a halide in r²SCAN+rVV10 is typically 25 to 35% too narrow, by our tests.", "With spin–orbit coupling a gap in r²SCAN+rVV10 is usually too narrow, so it needn't be nearer the real one than the gap without."], "values": {"r²SCAN_gap_without_the_coupling_eV": 1.88, "r²SCAN_gap_with_the_coupling_eV": 1.48, "valence_top_at": "zone-boundary point k = (0, 1, 0)", "conduction_bottom_at": "zone-boundary point k = (0, 0, 0.5)", "valence_spin_splitting_meV": 0, "valence_spin_splitting_coefficient_α_eV_Å": 0, "conduction_spin_splitting_meV": 0, "conduction_spin_splitting_coefficient_α_eV_Å": 0}, "structure": {"cell": {"a": 6.977, "b": 12.913, "c": 6.861, "beta": 104.36}, "sites": [["Sb", "4g", 0, 0.1658, 0], ["At", "4i", 0.239, 0, 0.2817], ["Br", "8j", 0.2677, 0.1775, 0.7544]], "relaxed_in": "r²SCAN+rVV10", "starting_structure": "a guess, made by putting other elements into another crystal's structure, with its cell estimated from like compounds, by learned potentials and a fit to DFT's volumes"}, "ground_state": {"method": "r²SCAN+rVV10", "program": "dft", "energy_above_hull_meV_per_atom": 24, "magnetic_order": "none"}, "notes_on_the_results": {"notes": ["Without the coupling, the conduction edge at the zone-boundary point k = (0, 0, 0.5) has three levels within 783 meV. With it, the second pair of levels there lies 586 meV higher than the first, and the third 931 meV higher. The closest fit to one threefold level has a split-off energy of 481 meV. That doesn't count as a value, since levels so far apart may be unrelated, and fit by chance.", "Without the coupling, the valence edge isn't a threefold level that lies clear of the other bands, so it gets no split-off energy."]}, "run_times": {"this_property": ["r²SCAN single point, 2 runs (8 atoms): 8 s (36 k-points) and 19 s (135 k-points) on 4 vCPUs (AMD EPYC).", "r²SCAN single point with band energies, 2 runs (8 atoms, 36 k-points): 8 s (bands at 11 k-points) and 16 s (bands at 66 k-points) on 4 vCPUs (AMD EPYC).", "r²SCAN+SOC single point with band energies (8 atoms, 36 k-points, with a search for the band edges over many further k-points): 2.2 min on 16 vCPUs (AMD EPYC).", "Together these used 39 vCPU-minutes."]}}